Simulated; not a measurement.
{"material": "amorphous Si₀.₇Al₀.₃O₀.₇₄N₀.₇₄ on SiGe₃", "family": "amorphous insulators on silicon, germanium and other cubic channels", "design": {"channel": "SiGe3", "host": "Si", "guest": "Al", "share": 0.3, "nitrogen": 0.5}, "what": "one periodic stack of amorphous Si₀.₇Al₀.₃O₀.₇₄N₀.₇₄ and SiGe₃(001), with two interfaces", "formula": "Al19Ge64N53O53Si68", "method": "A stack is periodic, with two abrupt interfaces on SiGe₃(001), and has no native oxide, interlayer, hydrogen or fixed charge. The insulator has just enough extra anions to take the electrons of the faces' cut bonds. The channel is an unstrained, ordered cell of eight atoms, and not a random alloy. The insulator was melted and quenched between the faces by the learned potential PET-MAD, with every mass set to 25 u, under restraints that keep the channel whole, its back bonds free of anions, the anions apart and the film unpolarised. Then r²SCAN relaxed it for up to about eight steps at one k-point, with the channel's inner planes held, and lined up the two sides by the potentials at their atoms. The insulator's edges are medians over 6 cells of the glass alone, which PET-MAD quenched and r²SCAN relaxed. They are from PBE0 with 1/ε∞ of exact exchange, in one snapshot of PET-MAD's zero-point and 300 K vibrations. The channel's edges are HSE06's at r²SCAN's lattice, with the valence edge raised as spin–orbit coupling raises r²SCAN's. The code is our DFT code, but for the channel's lattice and spin–orbit shift and the glass's ε∞, which are VASP's.", "check_against_measurements": {"summary": "This method failed its check, against internal photoemission from one group on 12 channels and photoemission from seven groups on silicon. Between channels, a change in the insulator's conduction edge over the channel's valence edge was 0.68 eV off (root mean square), where 0.5 was allowed and predicting no change gives 0.70. A change of insulator was 0.69 eV off for electrons, against 0.64, and 0.87 for holes, against 0.92. Without silica, both were about twice as far off as predicting no change. Against internal photoemission, the conduction edges of insulators other than silica lay 0.5 eV too low on silicon, on average, and 0.5 eV too high on germanium. Barriers for holes were 0.7 eV too high on average, and Al₂O₃'s and HfO₂'s on silicon 0.9 to 2.3 eV too high. Nine of the alloy channels weren't compared, SiGe among them. The channel's gap, which the barrier for electrons subtracts, is unchecked, as are the density, the permittivity and the bonds.", "properties": {}}, "caveats": ["The potential feels no long-range field, and it sets where the ions near the interface end up, and so the interface's dipole. Melting eight pairs again in r²SCAN moved their mean barriers by up to 0.7 eV, and the standard errors leave that out.", "A stack has a gap if r²SCAN gives it over 0.3 eV at its one k-point. The others are averaged in, and the mean is unsound if they are the majority.", "By our own rule, a cell is partly crystallised if its cations' strongest Bragg peak is over half a perfect crystal's. Glassy ones have 0.15 to 0.4 of it, and some lie between.", "The hybrid's gaps of these glasses can miss those of real films by about 2 eV either way. Silica's is 9.9 eV against a measured 8.9 (Afanas'ev and Stesmans, 2000)."], "this_stack": {"electron_barrier_ev": null, "hole_barrier_ev": null, "r2scan_gap_at_one_k_point_ev": 0.031}, "mean_of_all_stacks": {"electron_barrier_ev": null, "hole_barrier_ev": null, "percent_with_a_gap": 20.0}, "partly_crystallised": false, "strongest_bragg_peak_of_the_cations": 0.172, "mean_atom_of_the_channel_faces": {"bonds_to_insulator_anions": 1.625, "bonds_to_insulator_cations": 0.0, "bonds_along_the_face": 0.125, "share_with_under_four_bonds": 0.312}, "largest_force_left_ev_angstrom": 0.078, "quench_ps": 13.8, "structure_from_learned_potential": {"lattice_angstrom": [[11.229, 0.0, 0.0], [0.0, 11.229, 0.0], [0.0, 0.0, 32.997]], "sites_fractional": [["Ge", 0.0078, 0.0325, 0.4255], ["Ge", 0.3128, 0.2963, 0.432], ["Ge", 0.023, 0.5045, 0.4282], ["Ge", 0.2415, 0.7815, 0.4129], ["Ge", 0.521, 0.0178, 0.4338], ["Ge", 0.693, 0.2562, 0.4291], ["Ge", 0.4602, 0.4756, 0.4192], ["Ge", 0.8155, 0.8135, 0.4226], ["Ge", 0.3743, 0.1253, 0.3878], ["Ge", 0.3686, 0.6327, 0.3796], ["Ge", 0.8615, 0.1481, 0.3872], ["Ge", 0.8829, 0.6272, 0.3866], ["Si", 0.1487, 0.3762, 0.3872], ["Si", 0.1164, 0.907, 0.3758], ["Si", 0.6149, 0.3871, 0.3782], ["Si", 0.6357, 0.8872, 0.387], ["Si", 0.2563, 0.0106, 0.3389], ["Si", 0.2492, 0.5007, 0.3398], ["Si", 0.7528, 0.0098, 0.3429], ["Si", 0.7522, 0.5058, 0.342], ["Ge", 0.0052, 0.2583, 0.3446], ["Ge", 0.0034, 0.7547, 0.3407], ["Ge", 0.4992, 0.2475, 0.3405], ["Ge", 0.5105, 0.7583, 0.3427], ["Ge", 0.1264, 0.1236, 0.2978], ["Ge", 0.3736, 0.3764, 0.2978], ["Ge", 0.1264, 0.6236, 0.2978], ["Ge", 0.3736, 0.8764, 0.2978], ["Ge", 0.6264, 0.1236, 0.2978], ["Ge", 0.8736, 0.3764, 0.2978], ["Ge", 0.6264, 0.6236, 0.2978], ["Ge", 0.8736, 0.8764, 0.2978], ["Ge", 0.0014, 0.9986, 0.2543], ["Ge", 0.2486, 0.2514, 0.2543], ["Ge", 0.0014, 0.4986, 0.2543], ["Ge", 0.2486, 0.7514, 0.2543], ["Ge", 0.5014, 0.9986, 0.2543], ["Ge", 0.7486, 0.2514, 0.2543], ["Ge", 0.5014, 0.4986, 0.2543], ["Ge", 0.7486, 0.7514, 0.2543], ["Ge", 0.3736, 0.1236, 0.2117], ["Ge", 0.3736, 0.6236, 0.2117], ["Ge", 0.8736, 0.1236, 0.2117], ["Ge", 0.8736, 0.6236, 0.2117], ["Si", 0.1264, 0.3764, 0.2117], ["Si", 0.1264, 0.8764, 0.2117], ["Si", 0.6264, 0.3764, 0.2117], ["Si", 0.6264, 0.8764, 0.2117], ["Si", 0.2486, 0.9986, 0.1702], ["Si", 0.2486, 0.4986, 0.1702], ["Si", 0.7486, 0.9986, 0.1702], ["Si", 0.7486, 0.4986, 0.1702], ["Ge", 0.0014, 0.2514, 0.1701], ["Ge", 0.0014, 0.7514, 0.1701], ["Ge", 0.5014, 0.2514, 0.1701], ["Ge", 0.5014, 0.7514, 0.1701], ["Ge", 0.1264, 0.1236, 0.1276], ["Ge", 0.3736, 0.3764, 0.1276], ["Ge", 0.1264, 0.6236, 0.1276], ["Ge", 0.3736, 0.8764, 0.1276], ["Ge", 0.6264, 0.1236, 0.1276], ["Ge", 0.8736, 0.3764, 0.1276], ["Ge", 0.6264, 0.6236, 0.1276], ["Ge", 0.8736, 0.8764, 0.1276], ["Ge", 0.9909, 0.9991, 0.084], ["Ge", 0.2535, 0.2452, 0.0853], ["Ge", 0.0076, 0.4959, 0.0845], ["Ge", 0.2499, 0.7501, 0.0825], ["Ge", 0.4901, 0.0079, 0.0858], ["Ge", 0.7538, 0.2454, 0.0849], ["Ge", 0.5141, 0.4919, 0.0834], ["Ge", 0.7494, 0.7513, 0.0807], ["Ge", 0.3543, 0.1087, 0.0385], ["Ge", 0.3777, 0.6113, 0.0422], ["Ge", 0.8554, 0.1121, 0.0383], ["Ge", 0.8653, 0.5921, 0.0384], ["Si", 0.1484, 0.3818, 0.0445], ["Si", 0.11, 0.8706, 0.0428], ["Si", 0.6446, 0.3671, 0.0395], ["Si", 0.6187, 0.8999, 0.0441], ["Si", 0.1886, 0.0065, 0.9958], ["Si", 0.2993, 0.4628, 0.9969], ["Si", 0.6713, 0.04, 0.9915], ["Si", 0.8062, 0.4283, 0.9903], ["Ge", 0.016, 0.243, 0.0143], ["Ge", 0.0074, 0.7153, 0.0068], ["Ge", 0.4921, 0.252, 0.0061], ["Ge", 0.5197, 0.7434, 0.0121], ["Al", 0.796, 0.0868, 0.5549], ["Al", 0.8545, 0.1221, 0.6916], ["Si", 0.2125, 0.4012, 0.7778], ["N", 0.9578, 0.4299, 0.6675], ["N", 0.021, 0.7168, 0.9528], ["Si", 0.2089, 0.4745, 0.9203], ["Al", 0.5129, 0.9696, 0.621], ["O", 0.5721, 0.101, 0.6497], ["O", 0.8152, 0.7215, 0.5383], ["N", 0.745, 0.6252, 0.6781], ["O", 0.5089, 0.5408, 0.9296], ["N", 0.481, 0.1012, 0.761], ["N", 0.9183, 0.2455, 0.7238], ["Si", 0.9881, 0.0129, 0.5998], ["Si", 0.6169, 0.3371, 0.8547], ["O", 0.983, 0.63, 0.7154], ["Al", 0.2917, 0.6089, 0.7107], ["Si", 0.0235, 0.9776, 0.7702], ["Si", 0.9388, 0.2566, 0.9301], ["Si", 0.7231, 0.6385, 0.6263], ["Si", 0.8654, 0.6978, 0.7], ["N", 0.7016, 0.47, 0.8635], ["O", 0.5327, 0.5518, 0.4632], ["Si", 0.8957, 0.7437, 0.7915], ["N", 0.3006, 0.2461, 0.4856], ["O", 0.9389, 0.3887, 0.4513], ["Al", 0.5786, 0.112, 0.7097], ["N", 0.1021, 0.1476, 0.4445], ["O", 0.5508, 0.3418, 0.8119], ["N", 0.3168, 0.6836, 0.7593], ["Si", 0.6658, 0.5265, 0.7081], ["N", 0.8134, 0.5498, 0.597], ["O", 0.355, 0.3307, 0.6599], ["Si", 0.495, 0.3375, 0.6756], ["Al", 0.6754, 0.8125, 0.9366], ["N", 0.7701, 0.2422, 0.6619], ["Si", 0.3979, 0.3608, 0.6116], ["N", 0.2289, 0.7928, 0.4638], ["O", 0.5649, 0.0579, 0.8896], ["Si", 0.7482, 0.6244, 0.8598], ["O", 0.1906, 0.572, 0.6711], ["N", 0.9508, 0.044, 0.6476], ["O", 0.7554, 0.4205, 0.7164], ["N", 0.6758, 0.6962, 0.8991], ["Si", 0.8126, 0.4585, 0.8987], ["Si", 0.0102, 0.6458, 0.9043], ["Al", 0.6711, 0.7111, 0.7698], ["N", 0.4089, 0.3705, 0.9747], ["N", 0.4718, 0.4165, 0.5176], ["Al", 0.9973, 0.2476, 0.7702], ["N", 0.8841, 0.5866, 0.8837], ["O", 0.7035, 0.1631, 0.5867], ["O", 0.8964, 0.3442, 0.8945], ["N", 0.19, 0.9212, 0.9505], ["O", 0.2273, 0.5294, 0.8122], ["Si", 0.7935, 0.5778, 0.5467], ["O", 0.8596, 0.9451, 0.5747], ["Al", 0.4966, 0.1632, 0.9203], ["Si", 0.5678, 0.0516, 0.5259], ["Si", 0.4491, 0.4109, 0.9238], ["N", 0.0363, 0.6585, 0.8078], ["Al", 0.0866, 0.6956, 0.5795], ["N", 0.5648, 0.8194, 0.7561], ["N", 0.9162, 0.9071, 0.4462], ["O", 0.1696, 0.0378, 0.5117], ["Si", 0.4691, 0.5856, 0.6445], ["N", 0.7292, 0.9516, 0.954], ["Si", 0.0658, 0.7957, 0.8346], ["O", 0.4948, 0.1749, 0.5295], ["N", 0.8786, 0.8301, 0.6764], ["Si", 0.986, 0.2572, 0.5497], ["N", 0.4046, 0.6817, 0.6766], ["Al", 0.1777, 0.91, 0.5388], ["O", 0.2431, 0.5517, 0.9616], ["Al", 0.0731, 0.502, 0.833], ["O", 0.3424, 0.2975, 0.5716], ["Si", 0.6024, 0.4523, 0.4955], ["Si", 0.8515, 0.3826, 0.4901], ["O", 0.3225, 0.8702, 0.542], ["O", 0.4909, 0.7215, 0.5247], ["O", 0.5335, 0.4895, 0.682], ["O", 0.7065, 0.0584, 0.5142], ["O", 0.8739, 0.2636, 0.5175], ["O", 0.0292, 0.1082, 0.7896], ["Al", 0.0654, 0.5082, 0.6973], ["N", 0.9266, 0.3374, 0.9757], ["N", 0.5469, 0.275, 0.7162], ["O", 0.5576, 0.8674, 0.6601], ["O", 0.7034, 0.2166, 0.8532], ["O", 0.3302, 0.4413, 0.897], ["Si", 0.0624, 0.8538, 0.9312], ["N", 0.0442, 0.7869, 0.8849], ["N", 0.7087, 0.369, 0.4727], ["N", 0.9676, 0.8751, 0.8057], ["Al", 0.4876, 0.2746, 0.769], ["N", 0.6264, 0.7028, 0.9744], ["O", 0.1476, 0.911, 0.7559], ["Si", 0.8398, 0.7999, 0.5795], ["N", 0.7485, 0.4869, 0.9464], ["Si", 0.1658, 0.1649, 0.4908], ["Si", 0.4587, 0.8579, 0.5336], ["Si", 0.2224, 0.5856, 0.6212], ["Si", 0.3027, 0.9211, 0.8291], ["N", 0.3648, 0.5149, 0.6148], ["N", 0.1058, 0.5342, 0.8901], ["N", 0.2133, 0.7961, 0.8253], ["N", 0.5463, 0.324, 0.6257], ["N", 0.3562, 0.923, 0.6351], ["N", 0.7208, 0.027, 0.7155], ["N", 0.321, 0.1452, 0.9275], ["Si", 0.9958, 0.9294, 0.6778], ["O", 0.9546, 0.1201, 0.5655], ["Si", 0.6572, 0.2148, 0.6292], ["N", 0.0996, 0.5407, 0.5961], ["Si", 0.1871, 0.2076, 0.9412], ["Al", 0.4275, 0.5839, 0.5124], ["O", 0.8813, 0.4977, 0.5181], ["N", 0.0716, 0.3718, 0.7975], ["Si", 0.422, 0.8353, 0.672], ["O", 0.6639, 0.5415, 0.5281], ["Si", 0.676, 0.0734, 0.8581], ["N", 0.319, 0.2987, 0.7745], ["Al", 0.3121, 0.1317, 0.7687], ["O", 0.7316, 0.7755, 0.61], ["O", 0.2654, 0.0497, 0.8132], ["O", 0.4138, 0.8804, 0.8011], ["Si", 0.6375, 0.5955, 0.9374], ["Si", 0.8353, 0.0156, 0.924], ["O", 0.6215, 0.5774, 0.7502], ["N", 0.8156, 0.7684, 0.7462], ["O", 0.7964, 0.0084, 0.8775], ["Si", 0.175, 0.6789, 0.4913], ["N", 0.5808, 0.1577, 0.4458], ["O", 0.2759, 0.5894, 0.5077], ["O", 0.5826, 0.6131, 0.6175], ["O", 0.3425, 0.9189, 0.8759], ["Si", 0.8096, 0.9085, 0.718], ["O", 0.9621, 0.761, 0.5992], ["O", 0.2383, 0.0927, 0.7236], ["Si", 0.8535, 0.3425, 0.6901], ["O", 0.9607, 0.9546, 0.9354], ["N", 0.57, 0.1406, 0.973], ["O", 0.1778, 0.3519, 0.9458], ["O", 0.1099, 0.7546, 0.5292], ["N", 0.5392, 0.9526, 0.5647], ["O", 0.656, 0.9994, 0.8179], ["O", 0.8418, 0.1531, 0.9377], ["O", 0.104, 0.2581, 0.5235], ["O", 0.0621, 0.1947, 0.914], ["O", 0.0757, 0.5982, 0.4673], ["N", 0.7707, 0.6924, 0.8158], ["N", 0.3614, 0.8849, 0.7173], ["Al", 0.9597, 0.4688, 0.6132], ["Al", 0.5529, 0.969, 0.7816], ["Si", 0.4161, 0.8028, 0.7564], ["N", 0.947, 0.9816, 0.7256], ["Si", 0.2249, 0.9523, 0.7152], ["Si", 0.2132, 0.6704, 0.7959], ["O", 0.5011, 0.9575, 0.4906], ["N", 0.144, 0.8987, 0.6744], ["O", 0.9658, 0.3363, 0.5872], ["N", 0.5334, 0.3116, 0.8993], ["Al", 0.292, 0.993, 0.9159], ["N", 0.1326, 0.1475, 0.9868], ["Si", 0.2144, 0.8782, 0.6262], ["N", 0.121, 0.9491, 0.5906], ["O", 0.1928, 0.4848, 0.7355], ["N", 0.2179, 0.7333, 0.6104], ["Si", 0.4008, 0.2848, 0.5251]]}, "structure_after_r2scan": {"lattice_angstrom": [[11.229, 0.0, 0.0], [0.0, 11.229, 0.0], [0.0, 0.0, 32.997]], "sites_fractional": [["Ge", 0.0132, 0.0246, 0.4241], ["Ge", 0.3165, 0.293, 0.431], ["Ge", 0.0236, 0.4983, 0.4265], ["Ge", 0.2454, 0.7796, 0.4107], ["Ge", 0.5205, 0.0083, 0.4318], ["Ge", 0.6942, 0.2478, 0.4274], ["Ge", 0.463, 0.4671, 0.4181], ["Ge", 0.8137, 0.8036, 0.4211], ["Ge", 0.3749, 0.1222, 0.388], ["Ge", 0.3715, 0.6267, 0.3795], ["Ge", 0.8626, 0.144, 0.3866], ["Ge", 0.8846, 0.6213, 0.3858], ["Si", 0.1512, 0.3728, 0.387], ["Si", 0.1196, 0.9033, 0.3734], ["Si", 0.617, 0.3804, 0.3768], ["Si", 0.6375, 0.8817, 0.386], ["Si", 0.2571, 0.0116, 0.3379], ["Si", 0.2485, 0.4991, 0.3395], ["Si", 0.7527, 0.0075, 0.3424], ["Si", 0.7512, 0.5037, 0.3412], ["Ge", 0.0064, 0.2575, 0.3443], ["Ge", 0.0022, 0.7528, 0.3402], ["Ge", 0.4971, 0.2441, 0.3397], ["Ge", 0.5096, 0.7557, 0.3422], ["Ge", 0.1264, 0.1236, 0.2978], ["Ge", 0.3736, 0.3764, 0.2978], ["Ge", 0.1264, 0.6236, 0.2978], ["Ge", 0.3736, 0.8764, 0.2978], ["Ge", 0.6264, 0.1236, 0.2978], ["Ge", 0.8736, 0.3764, 0.2978], ["Ge", 0.6264, 0.6236, 0.2978], ["Ge", 0.8736, 0.8764, 0.2978], ["Ge", 0.0014, 0.9986, 0.2543], ["Ge", 0.2486, 0.2514, 0.2543], ["Ge", 0.0014, 0.4986, 0.2543], ["Ge", 0.2486, 0.7514, 0.2543], ["Ge", 0.5014, 0.9986, 0.2543], ["Ge", 0.7486, 0.2514, 0.2543], ["Ge", 0.5014, 0.4986, 0.2543], ["Ge", 0.7486, 0.7514, 0.2543], ["Ge", 0.3736, 0.1236, 0.2117], ["Ge", 0.3736, 0.6236, 0.2117], ["Ge", 0.8736, 0.1236, 0.2117], ["Ge", 0.8736, 0.6236, 0.2117], ["Si", 0.1264, 0.3764, 0.2117], ["Si", 0.1264, 0.8764, 0.2117], ["Si", 0.6264, 0.3764, 0.2117], ["Si", 0.6264, 0.8764, 0.2117], ["Si", 0.2486, 0.9986, 0.1702], ["Si", 0.2486, 0.4986, 0.1702], ["Si", 0.7486, 0.9986, 0.1702], ["Si", 0.7486, 0.4986, 0.1702], ["Ge", 0.0014, 0.2514, 0.1701], ["Ge", 0.0014, 0.7514, 0.1701], ["Ge", 0.5014, 0.2514, 0.1701], ["Ge", 0.5014, 0.7514, 0.1701], ["Ge", 0.1264, 0.1236, 0.1276], ["Ge", 0.3736, 0.3764, 0.1276], ["Ge", 0.1264, 0.6236, 0.1276], ["Ge", 0.3736, 0.8764, 0.1276], ["Ge", 0.6264, 0.1236, 0.1276], ["Ge", 0.8736, 0.3764, 0.1276], ["Ge", 0.6264, 0.6236, 0.1276], ["Ge", 0.8736, 0.8764, 0.1276], ["Ge", 0.9901, 0.9975, 0.0834], ["Ge", 0.2529, 0.243, 0.085], ["Ge", 0.0087, 0.4956, 0.0841], ["Ge", 0.2504, 0.7471, 0.0825], ["Ge", 0.491, 0.0059, 0.0856], ["Ge", 0.7528, 0.2451, 0.0847], ["Ge", 0.5143, 0.4925, 0.0829], ["Ge", 0.7504, 0.749, 0.0812], ["Ge", 0.352, 0.1045, 0.0378], ["Ge", 0.3733, 0.6063, 0.0406], ["Ge", 0.8511, 0.1088, 0.0376], ["Ge", 0.862, 0.588, 0.0375], ["Si", 0.1443, 0.376, 0.0435], ["Si", 0.1108, 0.8683, 0.0419], ["Si", 0.6395, 0.3627, 0.0387], ["Si", 0.6198, 0.8961, 0.0438], ["Si", 0.1838, 0.0027, 0.9937], ["Si", 0.293, 0.456, 0.9952], ["Si", 0.668, 0.0336, 0.9902], ["Si", 0.7994, 0.4236, 0.9893], ["Ge", 0.0106, 0.2387, 0.0135], ["Ge", 0.0004, 0.7155, 0.0053], ["Ge", 0.4882, 0.2459, 0.0053], ["Ge", 0.5233, 0.7345, 0.013], ["Al", 0.7957, 0.0694, 0.5533], ["Al", 0.8539, 0.1071, 0.6898], ["Si", 0.2106, 0.3873, 0.7757], ["N", 0.9604, 0.4143, 0.6647], ["N", 0.0179, 0.7102, 0.9514], ["Si", 0.2026, 0.4681, 0.9188], ["Al", 0.5134, 0.9561, 0.6192], ["O", 0.5704, 0.0874, 0.6477], ["O", 0.8211, 0.7085, 0.5357], ["N", 0.744, 0.6118, 0.6756], ["O", 0.5026, 0.534, 0.929], ["N", 0.4782, 0.0882, 0.7586], ["N", 0.9194, 0.2324, 0.7211], ["Si", 0.9895, 0.0002, 0.5971], ["Si", 0.6103, 0.3279, 0.8534], ["O", 0.9817, 0.6146, 0.7132], ["Al", 0.2913, 0.5933, 0.7085], ["Si", 0.0206, 0.9639, 0.7673], ["Si", 0.9319, 0.2506, 0.9294], ["Si", 0.7232, 0.6252, 0.6239], ["Si", 0.8647, 0.6835, 0.6978], ["N", 0.695, 0.4615, 0.8622], ["O", 0.5375, 0.5426, 0.4613], ["Si", 0.8912, 0.7299, 0.7897], ["N", 0.3028, 0.2388, 0.4839], ["O", 0.9393, 0.3798, 0.4479], ["Al", 0.5777, 0.0991, 0.7084], ["N", 0.1057, 0.1393, 0.4429], ["O", 0.5461, 0.3292, 0.8102], ["N", 0.3166, 0.6689, 0.7572], ["Si", 0.666, 0.5124, 0.7055], ["N", 0.8151, 0.5373, 0.5947], ["O", 0.3567, 0.3164, 0.6575], ["Si", 0.4967, 0.324, 0.6734], ["Al", 0.671, 0.8058, 0.9344], ["N", 0.7711, 0.2274, 0.6594], ["Si", 0.4001, 0.3472, 0.6095], ["N", 0.2104, 0.7911, 0.4605], ["O", 0.5575, 0.0481, 0.889], ["Si", 0.7413, 0.6161, 0.8583], ["O", 0.1904, 0.5578, 0.6685], ["N", 0.95, 0.0302, 0.6446], ["O", 0.7567, 0.407, 0.7134], ["N", 0.6678, 0.6891, 0.8973], ["Si", 0.8054, 0.4512, 0.8976], ["Si", 0.0044, 0.6375, 0.9022], ["Al", 0.6673, 0.6978, 0.7674], ["N", 0.4032, 0.3641, 0.9738], ["N", 0.473, 0.4085, 0.5155], ["Al", 0.9966, 0.2338, 0.7681], ["N", 0.8762, 0.5799, 0.883], ["O", 0.7033, 0.1464, 0.5847], ["O", 0.8884, 0.3365, 0.8936], ["N", 0.184, 0.9183, 0.9482], ["O", 0.2241, 0.5168, 0.8099], ["Si", 0.7968, 0.5653, 0.5444], ["O", 0.862, 0.9301, 0.5716], ["Al", 0.4907, 0.1557, 0.9192], ["Si", 0.5694, 0.0429, 0.5245], ["Si", 0.4433, 0.404, 0.9227], ["N", 0.029, 0.6447, 0.8066], ["Al", 0.0874, 0.6826, 0.5769], ["N", 0.5619, 0.8071, 0.7542], ["N", 0.9193, 0.8984, 0.4409], ["O", 0.1735, 0.0278, 0.5092], ["Si", 0.47, 0.5718, 0.6422], ["N", 0.7249, 0.9441, 0.953], ["Si", 0.0616, 0.7828, 0.8321], ["O", 0.4994, 0.1679, 0.5261], ["N", 0.8778, 0.8148, 0.674], ["Si", 0.9857, 0.2438, 0.5469], ["N", 0.4044, 0.6666, 0.6745], ["Al", 0.1798, 0.8993, 0.5361], ["O", 0.237, 0.5456, 0.9602], ["Al", 0.0701, 0.4895, 0.8303], ["O", 0.3445, 0.284, 0.5695], ["Si", 0.6051, 0.4421, 0.494], ["Si", 0.8544, 0.3719, 0.4874], ["O", 0.3238, 0.8562, 0.5372], ["O", 0.4963, 0.7132, 0.5211], ["O", 0.5346, 0.4757, 0.6793], ["O", 0.7077, 0.048, 0.5115], ["O", 0.8792, 0.2507, 0.5129], ["O", 0.027, 0.094, 0.7873], ["Al", 0.0656, 0.4945, 0.6952], ["N", 0.9195, 0.3322, 0.9748], ["N", 0.5482, 0.2625, 0.7141], ["O", 0.5569, 0.8516, 0.6573], ["O", 0.6963, 0.207, 0.8531], ["O", 0.3245, 0.4347, 0.896], ["Si", 0.0587, 0.8465, 0.9288], ["N", 0.0413, 0.7777, 0.8828], ["N", 0.7108, 0.3592, 0.4707], ["N", 0.9636, 0.8618, 0.8027], ["Al", 0.4852, 0.2609, 0.7666], ["N", 0.6226, 0.6973, 0.973], ["O", 0.1437, 0.8951, 0.753], ["Si", 0.8429, 0.7851, 0.5774], ["N", 0.7413, 0.48, 0.9452], ["Si", 0.1698, 0.1565, 0.4894], ["Si", 0.4613, 0.8488, 0.5305], ["Si", 0.2245, 0.5713, 0.6191], ["Si", 0.2981, 0.9083, 0.8265], ["N", 0.366, 0.5013, 0.6122], ["N", 0.0995, 0.5252, 0.888], ["N", 0.2091, 0.7827, 0.8227], ["N", 0.548, 0.3102, 0.6232], ["N", 0.3562, 0.9062, 0.6319], ["N", 0.7192, 0.0134, 0.7131], ["N", 0.314, 0.1393, 0.9256], ["Si", 0.9935, 0.9152, 0.6748], ["O", 0.954, 0.1069, 0.5626], ["Si", 0.6572, 0.1993, 0.6273], ["N", 0.1007, 0.528, 0.5935], ["Si", 0.1805, 0.2017, 0.9398], ["Al", 0.4316, 0.576, 0.509], ["O", 0.8843, 0.4858, 0.5157], ["N", 0.0695, 0.359, 0.795], ["Si", 0.4218, 0.8198, 0.6698], ["O", 0.667, 0.5316, 0.5259], ["Si", 0.6684, 0.0641, 0.8573], ["N", 0.317, 0.285, 0.7721], ["Al", 0.3098, 0.1181, 0.766], ["O", 0.732, 0.7617, 0.6068], ["O", 0.2613, 0.0368, 0.8106], ["O", 0.4095, 0.8671, 0.7988], ["Si", 0.6313, 0.5887, 0.936], ["Si", 0.8304, 0.0083, 0.9229], ["O", 0.6215, 0.5633, 0.7476], ["N", 0.8135, 0.7541, 0.7438], ["O", 0.7894, 0.0, 0.8767], ["Si", 0.1739, 0.6714, 0.4884], ["N", 0.5789, 0.1505, 0.4414], ["O", 0.2818, 0.5846, 0.5006], ["O", 0.5829, 0.5989, 0.6148], ["O", 0.3343, 0.9086, 0.8737], ["Si", 0.8076, 0.8945, 0.7155], ["O", 0.9648, 0.7481, 0.5977], ["O", 0.2337, 0.0783, 0.7213], ["Si", 0.8544, 0.3283, 0.6873], ["O", 0.9551, 0.9453, 0.9334], ["N", 0.5655, 0.1335, 0.972], ["O", 0.1718, 0.3459, 0.9446], ["O", 0.112, 0.7432, 0.5275], ["N", 0.5381, 0.9434, 0.5626], ["O", 0.6482, 0.9897, 0.8172], ["O", 0.8375, 0.1451, 0.9371], ["O", 0.1073, 0.2467, 0.5226], ["O", 0.0554, 0.1889, 0.913], ["O", 0.0719, 0.5893, 0.4665], ["N", 0.7649, 0.6808, 0.8137], ["N", 0.3586, 0.8706, 0.7145], ["Al", 0.9603, 0.4551, 0.6107], ["Al", 0.5481, 0.9561, 0.7801], ["Si", 0.4135, 0.7899, 0.754], ["N", 0.9448, 0.9695, 0.7225], ["Si", 0.222, 0.9378, 0.7129], ["Si", 0.213, 0.6575, 0.7935], ["O", 0.5031, 0.9494, 0.4886], ["N", 0.1423, 0.8852, 0.6716], ["O", 0.963, 0.3249, 0.5837], ["N", 0.5269, 0.3042, 0.8982], ["Al", 0.2844, 0.9883, 0.9125], ["N", 0.1267, 0.143, 0.9856], ["Si", 0.2128, 0.8653, 0.624], ["N", 0.1228, 0.9372, 0.5877], ["O", 0.1917, 0.4709, 0.7331], ["N", 0.2184, 0.7197, 0.6081], ["Si", 0.4034, 0.2765, 0.5232]]}, "definitions": "The barrier for holes is the channel's valence edge less the insulator's, and that for electrons is the insulator's conduction edge less the channel's. By our own rule, the glass's valence edge passes over one filled level for every 20 anions, which in oxides usually puts it 0.2 to 0.7 eV under the highest, and with nitrogen can put it further. Its conduction edge passes over up to as many empty levels that are spread over fewer than ten atoms.", "notes_on_the_results": {"why_null": "Most of this design's stacks have no gap, so charge can cross their interfaces and pin the line-up. The mean barriers are left null, as are those of each stack with no gap."}, "run_times": ["r²SCAN and HSE06 on the channel's crystal in our DFT code (8 atoms): 227 s on 16 vCPUs (AMD EPYC).", "melt, quench and vibrations of the glass with PET-MAD, 6 runs (124 atoms): 2,562 to 3,800 s each on 4 vCPUs (AMD EPYC).", "r²SCAN relaxation of the glass in our DFT code, 6 runs (124 atoms): 82 to 322 s each on 16 vCPUs (AMD EPYC, Intel Xeon).", "levels of the glass in our DFT code, once with HSE06 and twice with dielectric-dependent PBE0, 6 runs (124 atoms): 240 to 288 s each on 16 vCPUs (AMD EPYC).", "melt and quench of the insulator on the channel with PET-MAD, 10 runs (257 atoms): 611 to 1,524 s each on 16 vCPUs (AMD EPYC, Intel Xeon).", "r²SCAN relaxation of the stack in our DFT code, 10 runs (257 atoms): 231 to 495 s each on 16 vCPUs (AMD EPYC, Intel Xeon)."]}